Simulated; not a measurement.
{"formula": "RbHg2UCl6", "space_group": "P-3m1", "property": "effective masses", "method": {"name": "r²SCAN+rVV10 without spin–orbit coupling or phonons, as the bare bands' conductivity masses, averaged over each edge's carriers at 300 K", "program": "The DFT code and BoltzTraP2 26.3.1"}, "notes": ["A carrier's mass is the harmonic mean over directions.", "The distance to the next band is the least at one k-point, among the states within 0.1 eV of the edge.", "The masses are averaged over magnetic domains.", "The moments are held in their order, which a real crystal may have lost at 300 K. Another order, even of nearly the same energy, can halve or double a heavy mass.", "Values are capped at 50 mₑ. A heavier mass is only rough, and the interpolation's noise can make it far too light.", "In reality an actinide's 5f bands are much changed by spin–orbit coupling and by correlation, which are left out, so the figures for any edge that is made of them are only a rough guide.", "The remaining notes are on the crystal's structure and ground state.", "A partly filled 5f shell has several states in r²SCAN, and a calculation can end in one that is up to 0.1 eV per atom above the lowest, with another gap and another ranking of the magnetic orders. In our tests against measurement, r²SCAN bound uranium's fluorides and chlorides too strongly, by 0.06 to 0.24 eV per atom, and most at its highest valences.", "The ground state's moments on uranium are the spins alone, without the orbital moments that spin–orbit coupling brings. The real moments on uranium, and their order, may be quite different, or they may vanish.", "r²SCAN puts the filled 5f levels of uranium too high and the empty ones too low, so the real gap may be much wider than r²SCAN's, as it was by 1.5 to 2 eV in our tests of three dioxides.", "With spin–orbit coupling a gap in r²SCAN+rVV10 is usually too narrow, so it needn't be nearer the real one than the gap without.", "r²SCAN+rVV10 can choose the wrong magnetic order, or give one to a crystal that really has none."], "caution": "Some of these results are doubtful; see the notes after them.", "values": {"electron_mass_mₑ": 23, "electron_masses_by_direction_mₑ": {"in the ab plane": 20, "along c": 32}, "electron_density_of_states_mass_mₑ": 14, "effective_density_of_conduction_states_at_300_K_per_cm3": 1.4e+21, "distance_to_the_next_conduction_band_of_its_spin_eV": 0.0, "hole_mass_mₑ": "over 50", "hole_masses_by_direction_mₑ": {"in the ab plane": "over 50", "along c": "over 50"}, "hole_density_of_states_mass_mₑ": 18, "effective_density_of_valence_states_at_300_K_per_cm3": 2e+21, "distance_to_the_next_valence_band_of_its_spin_eV": 0.17}, "structure": {"cell": {"a": 6.963, "c": 8.207}, "sites": [["Rb", "1a", 0, 0, 0], ["Hg", "2d", "1/3", "2/3", 0.0934], ["U", "1b", 0, 0, 0.5], ["Cl", "6i", 0.1681, 0.8319, 0.6838]], "relaxed_in": "r²SCAN+rVV10", "starting_structure": "a calculated one from the Alexandria database"}, "ground_state": {"method": "r²SCAN+rVV10", "program": "dft", "energy_above_hull_meV_per_atom": 144, "magnetic_order": "antiferromagnetic", "kind_of_order_is_decided_in_this_method": false}, "notes_on_the_results": {"notes": ["Holes: 1200 mₑ in the ab plane and 320 along c, with a harmonic mean of 620. Their density-of-states mass, with all bands and valleys, is 18.5 mₑ. At the edge's own wavevector, the next band of its spin lies 0.17 eV lower. Among the states within 0.1 eV of the edge, that vertical distance is no smaller.", "The magnetic cell is twice as large as the crystal's primitive cell. That folds the bands, so the next band can be the same one, brought from another wavevector.", "The remaining notes are on the crystal's structure and ground state.", "The crystal's strongest bonds, judged by their lengths, formed chains before its relaxation, and now form a three-dimensional network.", "The magnetic order is undecided, since the lowest states are too close to rank with confidence.", "The gap depends on the order: in r²SCAN+rVV10 and on the same k-points, another state, with a net moment of 1.0 μB per formula unit, has a gap that is 0.06 eV narrower."], "on_the_method": {"known_error": "We have no test on magnets or on bands as narrow as its electrons' and holes', whose masses depend strongly on the functional, and whose real carriers often hop as small polarons."}}, "run_times": {"this_property": ["r²SCAN+rVV10 single point with band energies, 7 runs (20 atoms, 72 k-points, spin-polarised): from 16 s (bands at 14 k-points) to 3.9 min (bands at 160 k-points) on 16 vCPUs, summing to 12 min.", "BoltzTraP2, band interpolation and Boltzmann transport (20 atoms, 26 bands, 154 irreducible k-points): 6 s on 4 vCPUs (AMD EPYC).", "Together these used 3.3 vCPU-hours."]}}